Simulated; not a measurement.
{"formula": "RbPdIO6", "space_group": "P312", "property": "orbital make-up of the electronic states", "method": {"name": "r²SCAN, with Löwdin's projections of the states", "program": "our DFT code", "known_error": "In our tests on 61 crystals, our DFT code and VASP agreed within 0.05 eV on a centre and 1 point on a share nine times in ten, but another choice of orbitals often changes a share by 10 to 60% of itself, and typically moves a centre by 0.1 eV, or by 0.3 for an early metal's d and 0.7 for a metal's p."}, "notes": ["Our DFT code projects the states on free atoms' orbitals, made orthogonal by Löwdin's method, and our own script averages over energy, so counts and shares are approximate.", "A shell's centre is the mean energy of the middle 80% of its filled states, over all its element's atoms, and its marks are the means around their 10% and 90% points. Its count includes its share of the bonds, so a formally empty shell has one too.", "What a shell has below the lowest energy that is counted, as in the 2s bands of N, O and F, is left out, so its count can be short.", "Energies are from the valence-band top, and states are counted down to −12 eV, or −17 for Rb 4p. A shell may have gaps between its marks, so its centre is a mean and needn't be a level. Weight in a distant band can pull a mark far out, and the centre too.", "The shares of the highest filled and the lowest empty state are means over any states that are degenerate with them. Those within 0.3 eV can differ, since a flatter band nearby can outweigh that state.", "The rest of the states lies in shells that aren't named, such as most elements' outer s, or in no orbital, as between the atoms. Most metals' empty p shells aren't projected on, so their neighbours' counts and shares take in part of that weight.", "These states are calculated without spin–orbit coupling, which would split I 5p and Rb 4p.", "The remaining notes are on the crystal's structure and ground state.", "In our tests on compounds of Rh, Ir, Pd, Pt or Au with oxygen or a halogen, the gap in r²SCAN was typically 30 to 50% narrower than HSE06's, which may itself be too wide."], "values": {"filled_shells": {"Rb 4p": {"electrons_per_atom": 6.0, "centre_eV": -8.28, "lower_mark_eV": -8.3, "upper_mark_eV": -7.8}, "Pd 4d": {"electrons_per_atom": 7.9, "centre_eV": -3.43, "lower_mark_eV": -6.1, "upper_mark_eV": -0.4}, "I 5p": {"electrons_per_atom": 1.5, "centre_eV": -6.21, "lower_mark_eV": -7.0, "upper_mark_eV": -3.1}, "O 2p": {"electrons_per_atom": 4.9, "centre_eV": -2.69, "lower_mark_eV": -6.2, "upper_mark_eV": -0.6}}, "shares_within_0.3_eV_of_the_valence_band_top_percent": {"O 2p": 70, "Pd 4d": 27, "I 5p": 1, "the rest": 2}, "shares_within_0.3_eV_of_the_conduction_band_bottom_percent": {"O 2p": 48, "Pd 4d": 41, "I 5p": 3, "the rest": 8}, "shares_of_the_highest_filled_state_percent": {"O 2p": 72, "Pd 4d": 25, "I 5p": 1, "the rest": 2}, "shares_of_the_lowest_empty_state_percent": {"O 2p": 46, "Pd 4d": 42, "I 5p": 3, "the rest": 9}}, "structure": {"cell": {"a": 5.154, "c": 6.42}, "sites": [["Rb", "1a", 0, 0, 0], ["Pd", "1d", "1/3", "2/3", 0.5], ["I", "1f", "2/3", "1/3", 0.5], ["O", "6l", 0.3787, 0.0153, 0.6673]], "relaxed_in": "r²SCAN", "starting_structure": "a calculated one from the Open Quantum Materials Database"}, "ground_state": {"method": "r²SCAN", "program": "our DFT code", "energy_above_hull_meV_per_atom": 0, "magnetic_order": "none"}, "notes_on_the_results": {"notes": ["The highest energy at which Rb 4p holds most of the states is −8.05 eV, and the next band begins 0.90 eV above that."]}, "run_times": {"this_property": ["Our DFT code, r²SCAN single point with density of states (9 atoms, 144 k-points, 1,521-point k-mesh for the density of states): 16 s on 16 vCPUs (Intel Xeon)."]}}